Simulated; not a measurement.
{"formula": "AlVO4", "space_group": "P2/c", "property": "effective masses", "method": {"name": "r²SCAN without spin–orbit coupling or phonons, as the bare bands' conductivity masses, averaged over each edge's carriers at 300 K", "program": "The DFT code and BoltzTraP2 26.3.1", "known_error": "In our tests against HSE06 with spin–orbit coupling, r²SCAN's mean masses were 8% off for the electrons of 12 semiconductors and 13% off for the holes of nine, which were mostly too light."}, "notes": ["A carrier's mass is the harmonic mean over directions.", "The distance to the next band is the least at one k-point, among the states within 0.1 eV of the edge.", "Coordinates of k are in the reciprocal axes of the conventional cell.", "The remaining notes are on the crystal's structure and ground state.", "The gap in r²SCAN is typically 20 to 30% too narrow, by our tests."], "caution": "The crystal's structure or ground state is in some doubt; see the notes after the results.", "structure": {"cell": {"a": 4.346, "b": 5.354, "c": 4.693, "beta": 90.03}, "sites": [["Al", "2e", 0, 0.1626, 0.25], ["V", "2f", 0.5, 0.6771, 0.25], ["O", "4g", 0.2325, 0.1203, 0.5881], ["O", "4g", 0.2721, 0.3807, 0.0736]], "relaxed_in": "r²SCAN", "starting_structure": "a guess, made by putting other elements into a known structure and scaling its cell"}, "values": {"electron_mass_mₑ": 2.8, "electron_masses_by_direction_mₑ": {"at 2° from c": 1.8, "along b": 2.6, "at 2° from the normal to the bc plane": 7.7}, "electron_density_of_states_mass_mₑ": 2.8, "effective_density_of_conduction_states_at_300_K_per_cm3": 1.2e+20, "conduction_bottom_at": "zone-boundary point k = (0, 0.5, 0)", "distance_to_the_next_conduction_band_eV": 0.33, "hole_mass_mₑ": 1.2, "hole_masses_by_direction_mₑ": {"at 8° from the normal to the bc plane": 0.64, "at 8° from c": 1.0, "along b": 26}, "hole_density_of_states_mass_mₑ": 2.1, "effective_density_of_valence_states_at_300_K_per_cm3": 7.8e+19, "valence_top_at": "Γ", "distance_to_the_next_valence_band_eV": 0.14}, "ground_state": {"method": "r²SCAN", "program": "dft", "energy_above_hull_meV_per_atom": 63, "magnetic_order": "none"}, "notes_on_the_results": {"notes": ["The remaining notes are on the crystal's structure and ground state.", "The crystal lies 63 meV per atom above another structure of this formula, one from the Materials Project in space group P-1."]}, "run_times": {"this_property": ["r²SCAN single point with band energies (12 atoms, 90 k-points, bands at 150 k-points): 13 s on 4 vCPUs (AMD EPYC).", "r²SCAN single point with band energies, 4 runs (12 atoms, 90 k-points): from 7 s (bands at 258 k-points) to 9 s (bands at 320 k-points) on 16 vCPUs (AMD EPYC), summing to 31 s.", "BoltzTraP2, band interpolation and Boltzmann transport (12 atoms, 5 bands, 663 irreducible k-points): 12 s on 4 vCPUs (AMD EPYC).", "Together these used 9.9 vCPU-minutes."]}}